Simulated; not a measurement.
{"fragment": "CHOH", "formula": "CH2O", "covered_by": "acac*, 3 in the cell, or 1.7 a nm²", "abbreviations": {"acac": "acetylacetonate, C5H7O2"}, "face": "Rh(211)", "about": "Part of a network of reactions for the thermal atomic layer deposition of Rh on itself. The slab was cut from the crystal at rev-vdW-DF2's lattice (a = 3.811 Å), and is 8.4 Å thick, with its lowest 50% of atoms held. It has (111) terraces three atoms wide, between (100) steps. In rev-vdW-DF2's tests of this slab with Cl, CO and an adatom, a finer k-mesh than the energies' moved an energy of adsorption by up to 0.02 eV (1.3%), a wider cell (where the site was the same) by 0.006 eV (0.4%), and more held layers by 0.03 eV (1.7%), where the percentages are of those energies' mean size. The clean slab has no moment in rev-vdW-DF2, but r²SCAN+rVV10 has a magnetic state that is 2 meV an atom lower, which isn't used.", "method": "Plane-wave PAW DFT in our DFT code. rev-vdW-DF2 made the structures and vibrations, from starts that learned potentials proposed, and r²SCAN+rVV10, optB88-vdW and RPBE are single points on those structures. optB88-vdW is close kin to rev-vdW-DF2, so their agreement shows little. RPBE has no dispersion, so it binds large fragments too weakly, to the slab and to each other. A star marks what is adsorbed. Energies are electronic, with no zero-point energy unless they say so. PET-MAD ran with D3 dispersion. The slab is Rh120, with its lowest 60 atoms held, in a cell of 1.78 nm² by 25 Å, with a dipole correction. Its k-mesh is 2×2 shifted for structures and 2×2 shifted for energies, which are extrapolated from a Gaussian smearing of 0.2 eV. Each energy had a search for lower electronic states. rev-vdW-DF2's also tested for a magnet, and the other methods have spin only where it found one. In a bond or a structure the slab's atoms are marked (s) and the layer's (l), and z is from the slab's highest atom under the layer alone. Atoms count as bonded within 1.22 times the sum of their covalent radii plus 0.1 Å, and hollows of different stacking aren't told apart. Wavenumbers are with the slab held still, so by the reduced mass the stretch of a bond to one of its atoms is too low, by up to about half where that atom is much the lighter. The layer is held still too, so the stretch of a heavy atom's bond to one of its light atoms can be several times too low. The layer's copies are spectators, and whatever the equation names is added to them. Every structure has that same count, which stay whole on the slab but are arranged anew, and its energy is taken against the layer alone, as its own search arranged it, which needn't be the lowest way. What is added can squeeze the spectators into the rest of a small cell, which can cost more than on a wide face at this coverage. Only a metal atom that is added, bare or in a complex, may bond to spectators, and not if one of its ligands is their like. Any other bond to one counts as another species, and so as another step. Whether such a layer would form, or last at a process's temperature, isn't tested here.", "the_layer_alone_in_rev-vdW-DF2": {"copies_by_their_bonds": {"C to 1 Rh (×2); O to 1 Rh (×2)": 2, "C to 1 Rh (×3); O to 1 Rh (×2)": 1}}, "known_errors": ["Against 9 binding energies of H, O and small molecules on Ru, Rh and Ir, derived from measurements, the mean absolute error was 0.33 eV (29% of the mean size) in rev-vdW-DF2, 0.49 (43%) in r²SCAN+rVV10, 0.33 (29%) in optB88-vdW and 0.29 (25%) in RPBE. In rev-vdW-DF2, all of them were too strong. RPBE's error is mostly that of NH₃ and two alkanes, which it binds too weakly or not at all. In rev-vdW-DF2, 7 differences between them of over 0.2 eV (0.61 on average) were 25% off, and 100% had the right sign. So rev-vdW-DF2 missed our pass mark (0.2 eV and 25%, with differences under 50% off and 85% right in sign). Trends between faces are barely tested. No measured case had a halogen, a precursor or a large ligand, or was on Mo or a compound.", "That check is of clean faces. Among spectators only two values were checked, water's binding among O on Ru and CO's barrier to burning among O on Rh (with 0.44 of a layer, against the measured 0.5), and the mean absolute error was 0.18 eV (20% of the mean size) in rev-vdW-DF2, 0.33 (37%) in r²SCAN+rVV10, 0.18 (21%) in optB88-vdW and 0.27 (30%) in RPBE. These are too few for a pass.", "A lower arrangement may exist. A fragment that is no step's reactant has seldom had such a start.", "Of 161 random states and tops on covered faces, a search twice as long from another seed found one lower by over 0.1 eV for 29 (18%), by 1.12 eV at most, and only a higher one for 25. It found one for 1 of the 2 that had none.", "In 14 random cases with no spin in the narrower cells, VASP's r²SCAN+rVV10 gave the saddles' heights over their two ends within 0.008 eV of this program's on average (1.0% of their mean size), and 0.04 eV at worst."], "search": "The learned potential PET-MAD relaxed 66 starts, and then 32 changes to the lowest. Some were set aside, as it bonded to a spectator (6 starts); it broke up (1 start). Another learned potential relaxed the lowest again. DFT relaxed 4 of the proposed structures.", "reaction": "CH4(g) + H2O(g) → CHOH* + 2 H2(g)", "its_energy_eV": {"covered": {"rev-vdW-DF2": 0.7, "r²SCAN+rVV10": 0.76, "optB88-vdW": 0.69, "RPBE": 1.44, "range": "0.75 eV, 84% of their mean size (0.07 eV without RPBE)", "signs": "agree"}}, "in_rev-vdW-DF2": {"bonded": "C to 2 Rh", "bonds_to_the_slab_Å": {"C1–Rh(s)": [2.04, 2.04]}, "own_bonds_Å": {"C1–H2": 1.11, "C1–O3": 1.36, "O3–H4": 1.0}, "bader_charge_e": -0.11, "bader_charges_e": {"C1": 0.36, "H2": 0.06, "O3": -1.06, "H4": 0.54}, "work_function_eV": {"the_layer_alone": 4.52, "with_it": 4.54}, "wavenumbers_cm-1": "100 136 272 325 475 480 791 1091 1153 1329 2902 3188", "to_the_nearest_spectators_Å": ["O3–H(l) 2.97", "O3–H(l) 3.10", "O3–H(l) 3.45"], "structure_Å": "C1 0.00 0.00 1.40; H2 -0.64 -0.14 2.30; O3 1.27 0.26 1.81; H4 1.84 0.39 1.01; Rh(s) -0.89 1.15 -0.03; Rh(s) -0.38 -1.40 -0.03; H(l) 3.79 -1.28 2.09; H(l) 2.38 3.04 2.64; H(l) 2.28 -3.03 2.05"}, "notes": ["So that value says nothing of the layer's effect, and isn't given."], "run_times": ["a search for a fragment's layers with the learned potential PET-MAD (260 atoms): 11,988 s on 16 vCPUs (AMD EPYC).", "anneals by molecular dynamics, and relaxations with a learned potential, and not DFT (162 atoms): 139 s on one shared H100.", "relaxations with a learned potential, and not DFT, 2 runs (162 to 166 atoms): 3 s each on one shared H100.", "rev-vdW-DF2 relaxation of a slab in our DFT code, 8 runs (162 to 166 atoms): 449 to 1,946 s each on 16 vCPUs (AMD EPYC, Intel Xeon).", "rev-vdW-DF2 single point on a slab in our DFT code, with a search for lower electronic states, 4 runs (162 to 166 atoms): 250 to 766 s each on 16 vCPUs (AMD EPYC, Intel Xeon).", "a search for a fragment's poses with the learned potential PET-MAD (124 atoms): 250 s on 16 vCPUs (AMD EPYC).", "a search for a fragment's poses among spectators with the learned potential PET-MAD (166 atoms): 1,167 s on 16 vCPUs (Intel Xeon).", "r²SCAN+rVV10 single point on a slab in our DFT code, with a search for lower electronic states, 2 runs (162 to 166 atoms): 286 to 296 s each on 16 vCPUs (AMD EPYC).", "optB88-vdW single point on a slab in our DFT code, with a search for lower electronic states, 2 runs (162 to 166 atoms): 106 to 168 s each on 16 vCPUs (AMD EPYC, Intel Xeon).", "RPBE single point on a slab in our DFT code, with a search for lower electronic states, 2 runs (162 to 166 atoms): 84 to 128 s each on 16 vCPUs (AMD EPYC, Intel Xeon).", "rev-vdW-DF2 force constants of an adsorbate by finite differences in our DFT code (166 atoms): 1,327 s on 16 vCPUs (AMD EPYC)."]}